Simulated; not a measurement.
{"formula": "CoGa3", "space_group": "Pnma", "property": "Bader charges", "method": {"name": "r²SCAN, with Bader's analysis of the density", "program": "our DFT code", "known_error": "In our tests on over 100 crystals, our DFT code's and VASP's mean charges of an element differed by 0.01 e in the median, and by about 0.3 e at most, in perchlorates, where our DFT code's match a calculation with all the electrons."}, "notes": ["A Bader charge is not an oxidation state: in a salt it's usually smaller, and in an alloy it also counts how the atoms share the space.", "Our own script averages the atoms' charges, and gives any maximum of the density on a bond between two like atoms of a non-metal or metalloid to those atoms.", "Electrons between the atoms, as in an electride, count as an atom's unless the density has a maximum there.", "The remaining notes are on the crystal's structure and ground state.", "r²SCAN puts the magnetic metals Cr, Fe and Co too low in energy beside many of their compounds, so one that has been made can seem unstable, most of all where that element is among its competing phases."], "caution": "The crystal's structure or ground state is in some doubt; see the notes after the results.", "structure": {"cell": {"a": 6.504, "b": 7.493, "c": 4.704}, "sites": [["Co", "4c", 0.1386, 0.25, 0.0735], ["Ga", "4c", 0.5064, 0.25, 0.9173], ["Ga", "8d", 0.167, 0.5481, 0.8666]], "relaxed_in": "r²SCAN", "starting_structure": "a guess, made by putting other elements into a known structure and scaling its cell"}, "values": {"mean_charges_e": {"Co": -0.58, "Ga": 0.19}, "mean_basin_volumes_Å3": {"Co": 13.3, "Ga": 14.7}}, "ground_state": {"method": "r²SCAN", "program": "our DFT code", "energy_above_hull_meV_per_atom": 53, "magnetic_order": "none"}, "notes_on_the_results": {"notes": ["The remaining notes are on the crystal's structure and ground state.", "The crystal lies 53 meV per atom above another structure of this formula, a measured one (COD 1536084) in space group P4_2/mnm."]}, "run_times": {"this_property": ["Our DFT code, r²SCAN single point with Bader charges (16 atoms, 400 k-points): 30 s on 16 vCPUs (AMD EPYC)."]}}